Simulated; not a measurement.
{"formula": "YCu4Ge2", "space_group": "Cmmm", "property": "electric field gradients and quadrupole couplings", "method": {"name": "r²SCAN", "program": "dft", "known_error": "In our tests on 74 crystals, 83 quadrupole couplings of various elements lay typically 10% from the measured ones, and within 25% four times in five, though small ones can be far off."}, "notes": ["The gradients are for atoms at rest. Vzz is the tensor's principal value of largest size. A coupling is the size of eQVzz/h, for the isotope's tabulated quadrupole moment Q (Stone, IAEA, INDC(NDS)-0833, 2021). A site's number counts its element's sites in the structure's order."], "caution": "Some of these results are doubtful; see the notes after them.", "structure": {"cell": {"a": 4.009, "b": 13.29, "c": 4.012}, "sites": [["Y", "2a", 0, 0, 0], ["Cu", "4i", 0, 0.3081, 0], ["Cu", "4j", 0, 0.1912, 0.5], ["Ge", "4j", 0, 0.406, 0.5]], "relaxed_in": "r²SCAN", "starting_structure": "a guess, made by putting other elements into a known structure and scaling its cell"}, "values": {"sites": {"Y": {"Vzz_1e21_V_per_m2": 0.79, "asymmetry": 0.88}, "Cu1": {"Vzz_1e21_V_per_m2": 0.17, "asymmetry": 0.1, "Vzz_axis": "along c", "isotope": "63Cu", "quadrupole_coupling_size_MHz": 0.879, "highest_NQR_line_MHz": 0.44}, "Cu2": {"Vzz_1e21_V_per_m2": 0.86, "asymmetry": 0.24, "Vzz_axis": "along b", "isotope": "63Cu", "quadrupole_coupling_size_MHz": 4.58, "highest_NQR_line_MHz": 2.31}, "Ge": {"Vzz_1e21_V_per_m2": 9.17, "asymmetry": 0.01, "isotope": "73Ge", "quadrupole_coupling_size_MHz": 43.5, "highest_NQR_line_MHz": 7.25}}}, "ground_state": {"method": "r²SCAN", "program": "dft", "energy_above_hull_meV_per_atom": 57, "magnetic_order": "none"}, "notes_on_the_results": {"notes": ["At Cu1, a coarser mesh of k-points changes the gradient by 22%.", "At Cu2, a coarser mesh of k-points changes the gradient by 8%.", "By Löwdin's projections, Cu1's d orbitals hold 9.75 electrons, and dxy + dx²−y² − (dxz + dyz)/2 − dz² is +0.04, with z along the axis of Vzz; Cu2's d orbitals hold 9.74 electrons, and dxy + dx²−y² − (dxz + dyz)/2 − dz² is +0.02, with z along the axis of Vzz. These counts move charge from anions to cations, so they compare only between sites with like neighbours, and to about 0.03 electron. A positive imbalance makes Vzz more positive, but uneven p orbitals, which aren't counted, often outweigh it.", "At Y and Ge, a coarser mesh of k-points may change the gradient by up to a quarter, or by 0.04 × 10²¹ V/m² where it is small.", "Where the asymmetry is near 1, Vzz's sign and axis say little.", "The remaining notes are on the crystal's structure and ground state.", "Another structure of this formula, one from Alexandria in space group P4_2/mnm, lies 15 meV per atom below the crystal."]}, "run_times": {"this_property": ["r²SCAN single point with electric field gradients, 2 runs (7 atoms): 17 s (1,728 k-points) and 32 s (3,822 k-points) on 16 vCPUs (Intel Xeon).", "r²SCAN single point (7 atoms, 768 k-points): 37 s on 4 vCPUs (Intel Xeon).", "Together these used 16 vCPU-minutes."]}}